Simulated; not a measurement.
{"formula": "PbZrF6", "space_group": "Cmme", "property": "surface energy and band edges", "of": {"face": "(0 0 1)", "termination": "Pb, with 4 F at 1.47 Å beneath it as cut"}, "method": {"name": "r²SCAN on a slab, with HSE06 for the band edges that are marked so", "program": "dft", "known_error": "In our tests on ten faces, ionisation energies were on average 0.4 eV off in HSE06 and 0.8 in r²SCAN, and up to 1.1 and 1.7 too low (MgO), and seven faces' affinities 0.3 and 0.4 eV off on average, and up to 0.9 and 1.2; the surface energy is untested."}, "notes": ["The cut isn't flat, but goes round some atoms.", "The cut breaks 9.5 Pb–F (2.60 Å) bonds per nm², for the two new faces together.", "The slab is bare and stoichiometric. A learned potential (PET-OMat) chose its cut and starting positions, from which r²SCAN relaxed it, with its middle held. A reconstruction may have been missed.", "The remaining notes are on the crystal's structure and ground state.", "The gap of a halide in r²SCAN is typically 25 to 35% too narrow, by our tests.", "With spin–orbit coupling a gap in r²SCAN is usually too narrow, so it needn't be nearer the real one than the gap without."], "values": {"surface_energy_J_per_m2": 0.39, "ionisation_energy_eV": 6.29, "electron_affinity_eV": 0.66, "ionisation_energy_hse06_eV": 6.89, "electron_affinity_hse06_eV": 0.33, "gap_at_face_eV": 5.62, "tensile_surface_stress_averaged_over_directions_N_per_m": 0.7, "outer_atoms_move_out_from_slab_middle_A": {"Pb": -0.3}}, "structure": {"cell": {"a": 7.542, "b": 11.221, "c": 5.334}, "sites": [["Pb", "4g", 0, 0.25, 0.4686], ["Zr", "4a", 0.25, 0, 0], ["F", "8m", 0, 0.0701, 0.1616], ["F", "16o", 0.1871, 0.1281, 0.7441]], "relaxed_in": "r²SCAN", "starting_structure": "a calculated one from the Materials Project", "slab": {"atoms": 48, "thickness_A": 16.0, "surface_cell": {"a": 6.76, "b": 6.76, "gamma": 112.2}}}, "ground_state": {"method": "r²SCAN", "program": "dft", "energy_above_hull_meV_per_atom": 0, "magnetic_order": "none"}, "notes_on_the_results": {"notes": ["The values leave out spin–orbit coupling, which takes the crystal's gap from 5.62 to 5.03 eV, and can move both band edges."]}, "run_times": {"this_property": ["The learned potential PET-OMat, first guess at the structure, which DFT may not use (16 atoms): 10 s on 4 vCPUs (AMD EPYC).", "The learned potential PET-OMat, screening and relaxations of candidate slabs, 3 runs (at most 128 atoms): from 68 s (1 face) to 10 min (14 faces) on 16 vCPUs (Intel Xeon), summing to 14 min.", "r²SCAN relaxation in a fixed cell, 2 runs (cell with vacuum): 27 s (32 atoms, 9 k-points, 10 steps) and 35 s (48 atoms, 6 k-points, 9 steps) on 16 vCPUs (AMD EPYC).", "r²SCAN single point, 3 runs: from 7 s (16 atoms, 54 k-points) to 28 s (32 atoms, 12 k-points, cell with vacuum) on 4 vCPUs (Intel Xeon), summing to 46 s.", "r²SCAN single point (48 atoms, 9 k-points, cell with vacuum): 17 s on 16 vCPUs (AMD EPYC).", "r²SCAN relaxation in a fixed cell, 4 runs (cell with vacuum): from 7 s (32 atoms, 9 k-points, 6 steps) to 50 s (80 atoms, 6 k-points, 8 steps) on 16 vCPUs (AMD EPYC), summing to 1.7 min.", "r²SCAN single point, 3 runs (cell with vacuum): from 10 s (48 atoms, 4 k-points) to 28 s (80 atoms, 9 k-points) on 16 vCPUs (AMD EPYC), summing to 52 s.", "r²SCAN single point, 5 runs: from 8 s (16 atoms, 45 k-points) to 23 s (48 atoms, 9 k-points, cell with vacuum) on 4 vCPUs (AMD EPYC), summing to 94 s.", "r²SCAN single point with band energies, 3 runs (cell with vacuum): from 16 s (48 atoms, 9 k-points, bands at 13 k-points) to 54 s (80 atoms, 9 k-points, bands at 20 k-points) on 16 vCPUs (AMD EPYC), summing to 1.7 min.", "r²SCAN single point with band energies (16 atoms, 36 k-points, bands at 1 k-point): 9 s on 4 vCPUs (AMD EPYC).", "HSE06 single point with band energies (16 atoms, 36 k-points, bands at 4 k-points): 14 s on 16 vCPUs (AMD EPYC).", "HSE06 single point, 3 runs (cell with vacuum): from 21 s (32 atoms, 4 k-points) to 59 s (48 atoms, 4 k-points) on 16 vCPUs (AMD EPYC), summing to 1.9 min.", "Together these used 5.9 vCPU-hours.", "These runs were for 3 cuts of its faces together."]}}